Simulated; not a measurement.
{"formula": "Cs3Cd2Cl7", "space_group": "I4/mmm", "property": "relaxed structure and formation energy", "method": {"name": "r²SCAN+rVV10", "program": "dft"}, "notes": ["A learned potential took the relaxation's first steps, and DFT finished it. No distortion of lower symmetry was looked for, except any that an order of spins or orbitals brings, so the crystal may be unstable against one.", "The hull is built from a list of measured and predicted phases of these elements, in the same method. Most of those were relaxed by a learned potential and then loosely by DFT, which in a few left the potential's cell as it was.", "A label such as Cs1 counts that element's sites, in the structure's order.", "The formation energy is relative to bcc Cs, hcp Cd and Cl₂ molecules.", "Our list of phases has no other structure of this formula, so none was compared.", "The gap of a halide in r²SCAN+rVV10 is typically 25 to 35% too narrow, by our tests."], "structure": {"cell": {"a": 5.228, "c": 27.181}, "sites": [["Cs", "2a", 0, 0, 0], ["Cs", "4e", 0, 0, 0.1815], ["Cd", "4e", 0, 0, 0.4027], ["Cl", "2b", 0, 0, 0.5], ["Cl", "4e", 0, 0, 0.3079], ["Cl", "8g", 0, 0.5, 0.0936]], "relaxed_in": "r²SCAN+rVV10", "before_relaxation": {"source": "a calculated one, made by putting other elements into a structure from the Materials Project or the Crystallography Open Database and relaxing it with the learned potential PET-OMat", "space_group": "I4/mmm", "cell": {"a": 5.363, "c": 27.74}, "sites": [["Cs", "2a", 0, 0, 0], ["Cs", "4e", 0, 0, 0.1813], ["Cd", "4e", 0, 0, 0.4029], ["Cl", "2b", 0, 0, 0.5], ["Cl", "4e", 0, 0, 0.3089], ["Cl", "8g", 0, 0.5, 0.0941]]}}, "values": {"formation_energy_eV_per_atom": -1.95, "energy_above_hull_meV_per_atom": 0, "cohesive_energy_eV_per_atom": 3.13, "band_gap_eV": 3.15, "gap_is_direct": false, "least_direct_gap_eV": 3.62, "density_g_per_cm3": 3.9, "volume_Å3_per_atom": 30.96, "magnetic_order": "none", "dimensions_of_bonding": 3, "is_polar": false, "nearest_neighbours_Å": {"Cd–Cl": 2.58, "Cs–Cl": 3.43}, "neighbours": {"Cs1": "12 Cl (8 at 3.65 and 4 at 3.70 Å) [CsCl₁₂ cuboctahedron]", "Cs2": "9 Cl (1 at 3.43, 4 at 3.54 and 4 at 3.71 Å)", "Cd": "6 Cl (1 at 2.58, 4 at 2.62 and 1 at 2.64 Å) [CdCl₆ octahedron]", "Cl1": "2 Cd at 2.64 Å (180° apart) and 4 Cs at 3.70 Å", "Cl2": "1 Cd at 2.58 Å and 5 Cs (1 at 3.43 and 4 at 3.71 Å)", "Cl3": "2 Cd at 2.62 Å (176° apart) and 4 Cs (2 at 3.54 and 2 at 3.65 Å)"}, "lowest_mixture_of_other_formulas": [{"formula": "Cs4Cd3Cl10", "space_group": "I4/mmm", "share_of_atoms": 0.708, "formation_energy_eV_per_atom": -1.925, "structure_is_from": "Alexandria"}, {"formula": "Cs2CdCl4", "space_group": "I4/mmm", "share_of_atoms": 0.292, "formation_energy_eV_per_atom": -2.007}], "energy_above_that_mixture_meV_per_atom": -1}, "measured": ["Measured on Cs3Cd2Cl7 (Ruddlesden-Popper n=2, I4/mmm): optical gap 4.7 eV (nanostructure, diffuse reflectance UV-vis)."], "notes_on_the_results": {"notes": ["Through its 6 Cl, Cd shares corners with 5 Cd (Cd–Cl–Cd 176 to 180°). That count leaves out Cs.", "The relaxed crystal is itself among the listed phases, one from Alexandria.", "No moments survive from a start with parallel spins.", "The band gap is indirect, from the zone-boundary point k = (0.5, 0.5, 0.5) to Γ. The least direct gap lies at Γ. Here k is in the reciprocal axes of the conventional cell."], "on_the_method": {"known_error": "On compounds with a large volume per atom in our tests, it missed measured formation enthalpies by 0.06 eV per atom and volumes by 1.7% on average. Its competing phases and elements may have used any of our builds. Put on one zero, their energies agreed within 0.13 meV per atom in nine of ten, but about one magnetic run in fifty ended in another state."}}, "run_times": {"relaxation_and_ground_state": ["The learned potential PET-MAD, first guess at the structure, which DFT may not use (12 atoms): 12 s on 4 vCPUs (AMD EPYC).", "r²SCAN+rVV10 single point, 2 runs (12 atoms): 17 s (100 k-points) and 18 s (25 k-points, spin-polarised) on 4 vCPUs (Intel Xeon).", "r²SCAN+rVV10 relaxation (12 atoms, 25 k-points, 5 steps): 17 s on 4 vCPUs (Intel Xeon).", "r²SCAN+rVV10 single point with band energies, 2 runs (12 atoms, 25 k-points): 13 s (bands at 10 k-points) and 25 s (bands at 29 k-points) on 4 vCPUs (Intel Xeon).", "Together these used 6.8 vCPU-minutes."]}}